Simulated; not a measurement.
{"material": "P6₄22 TaSi₂(0001) on R-3m Sb(0001)", "family": "joints between two conductors", "design": {"substrate": "Sb", "film": "TaSi2", "fit": 1}, "method": "One abrupt interface between two stoichiometric slabs in vacuum, at 0 K, with the film strained to the substrate. Indices are on the axes of each space group's standard setting. Each crystal was relaxed beforehand in r²SCAN+rVV10 in VASP. The learned potential PET-MAD ranked its faces and endings, and with D3 chose the arrangement, and but for magnetic metals and some other magnets set the film's thinning and inner displacements and each slab's far face, which DFT holds as they are. r²SCAN+rVV10 in our DFT code (PAW, 480 eV, dipole correction) relaxed up to 6 Å on each side of the interface, and the same atoms of each slab alone, for up to three pairs of endings. The values are those of the pair with the highest work of separation less the cost of its two cuts, which is the potential's less what the bare slabs gain in DFT.", "check_against_measurements": {"summary": "The works were compared with published values for 30 pairs. The 6 pairs of solid elements, whose values rest on estimated surface energies, were 0.27 J/m² off (root mean square), but the 24 of a metal on a carbide, nitride or boride, mostly measured as liquid drops and then raised by 28% (the median by which the solid metals' calculated surface energies exceed their liquids' measured surface tensions), were 1.3 J/m² too high on average, and their differences hardly beat predicting none (1.15 against 1.26 J/m²). The work functions of 41 faces, nearly all of elements, were 0.31 eV off, and 0.11 eV too low on average. Works between other compounds, and the distance, are unchecked. About a fifth of the library was added after this comparison: most of its magnets, ordered alloys and semimetals, every crystal of over 24 atoms, and those with Pr, Nd or a noble gas.", "properties": {"work of separation": {"bar": "missed, with an error in a change of 1.18 J/m², against a bar of 0.45 and 1.44 for predicting no change", "least_change_taken_as_resolved": "1.45 J/m²"}, "contact potential": {"bar": "missed, with an error in a change of 0.41 eV, against a bar of 0.30 and 0.82 for predicting no change", "least_change_taken_as_resolved": "0.45 eV"}}}, "warnings": ["Nothing tests how far the two crystals would react in time, or whether this interface could be grown. Other faces, endings or oxygen contents can give very different values."], "caution": "Some of these results are doubtful; see the notes after them.", "substrate": {"formula": "Sb", "space_group": "R-3m", "lattice_lengths_A": [4.33, 4.33, 11.337], "face": "(0001)", "cells_in_the_ending": 1, "outer_planes_before_relaxing": "Sb, Sb at 1.5 Å", "bare_work_function_eV": 4.26}, "film": {"formula": "TaSi2", "space_group": "P6_422", "lattice_lengths_A": [4.767, 4.767, 6.553], "face": "(0001)", "cells_in_the_ending": 1, "outer_planes_before_relaxing": "TaSi₂, TaSi₂ at 2.2 Å", "on_the_relaxed_bare_face": "each element's outermost atom lies at a depth of 0.0 Å for Si and 0.2 Å for Ta", "note": "The lattice lengths are the unstrained crystal's, and the bare levels the strained film's.", "bare_work_function_eV": 4.41}, "fit": "3 cells of TaSi₂(0001) on 4 of Sb(0001), with [01-10] along [1-210], in 64.9 Å² and 86 atoms; the film is strained by +4.9% and +4.9% in the plane and −1.8% along its normal", "values": {"work_of_separation_J_per_m2": 1.57, "shortest_distance_across_A": 2.58, "contact_potential_eV": 0.15}, "standard_errors": {}, "definitions": {"work_of_separation_J_per_m2": "The energy to part the interface into two relaxed slabs, with the film still strained.", "shortest_distance_across_A": "The shortest distance between an atom of the substrate and one of the film.", "contact_potential_eV": "The film's work function less the substrate's, on the bare faces that join."}, "search": ["the learned potential PET-MAD, with D3's dispersion, relaxed 32 placings, and has a work of separation of 1.56 J/m² for this one", "Sb ends, before relaxing and in one cell of its face, in Sb, Sb at 1.5 Å", "TaSi₂ ends, before relaxing and in one cell of its face, in TaSi₂, TaSi₂ at 2.2 Å", "TaSi₂ is chiral, and the search may have laid it in either hand"], "other_endings": [], "bonding": "shortest distance across 2.58 Å (Si–Sb, the film's atom first); contacts within 1.17 times their covalent radii and 0.7 Å of both atoms' shortest: Si–Sb 6.2 per nm² at 2.58–2.61 Å, Ta–Sb 7.7 per nm² at 2.80–3.12 Å", "structure": {"cell_A": [[8.659, 0.0, 0.0], [-4.33, 7.499, 0.0], [0.0, 0.0, 40.32]], "symbols": "Sb Sb Sb Sb Sb Sb Sb Sb Sb Sb Sb Sb Sb Sb Sb Sb Sb Sb Sb Sb Sb Sb Sb Sb Sb Sb Sb Sb Sb Sb Sb Sb Ta Si Si Ta Si Si Ta Si Si Ta Si Si Ta Si Si Ta Si Si Ta Si Si Ta Si Si Ta Si Si Ta Si Si Ta Si Si Ta Si Si Ta Si Si Ta Si Si Ta Si Si Ta Si Si Ta Si Si Ta Si Si", "substrate_atoms": 32, "positions_from_the_learned_potential_A": [[0.0, 0.01, 7.19], [2.17, 1.25, 8.69], [0.0, 2.5, 11.01], [2.16, 3.75, 12.5], [2.16, 1.25, 14.76], [-0.01, 2.49, 16.22], [4.35, 7.43, 18.3], [1.79, 1.41, 20.42], [-2.16, 3.75, 7.19], [0.0, 5.0, 8.69], [-2.16, 6.25, 11.01], [-0.0, 7.5, 12.5], [0.0, 5.0, 14.76], [-2.16, 6.26, 16.26], [-2.2, 3.82, 18.3], [-0.06, 4.59, 20.47], [4.33, 0.01, 7.19], [6.5, 1.25, 8.69], [4.33, 2.5, 11.01], [6.49, 3.75, 12.5], [6.49, 1.25, 14.76], [4.33, 2.56, 16.37], [4.42, 0.06, 19.59], [6.87, 1.48, 19.99], [2.17, 3.75, 7.19], [4.33, 5.0, 8.69], [2.17, 6.25, 11.01], [4.33, 7.5, 12.5], [4.33, 5.0, 14.76], [2.22, 6.22, 16.37], [2.12, 3.73, 18.34], [4.26, 4.95, 19.77], [6.31, 3.62, 33.0], [7.86, 1.17, 33.12], [4.77, 6.08, 33.13], [-2.35, 6.12, 30.99], [4.83, 3.56, 30.97], [-0.87, 3.68, 30.97], [4.14, 4.87, 28.84], [5.53, 2.36, 28.84], [-1.57, 4.88, 28.84], [6.32, 3.62, 26.7], [7.8, 1.07, 26.7], [4.85, 6.17, 26.72], [-2.31, 6.14, 24.61], [4.83, 3.56, 24.61], [-0.85, 3.68, 24.53], [4.18, 4.89, 22.52], [5.55, 2.45, 22.46], [-1.84, 4.76, 22.45], [1.98, 6.12, 33.0], [3.53, 3.67, 33.12], [4.77, 1.08, 33.13], [6.31, 1.12, 30.99], [0.5, 6.06, 30.97], [3.46, 6.18, 30.97], [-0.19, 7.37, 28.84], [1.2, 4.86, 28.84], [2.76, 7.37, 28.84], [1.97, 6.12, 26.7], [3.43, 3.58, 26.71], [4.83, 1.17, 26.72], [6.29, 1.12, 24.6], [0.49, 6.05, 24.56], [3.47, 6.2, 24.61], [-0.18, 7.39, 22.44], [1.55, 5.15, 22.46], [2.76, 7.32, 22.45], [1.98, 1.12, 33.0], [-0.8, 6.17, 33.12], [0.44, 3.58, 33.13], [1.98, 3.62, 30.99], [0.5, 1.06, 30.97], [3.46, 1.18, 30.97], [-0.19, 2.37, 28.84], [-3.13, 7.36, 28.84], [2.76, 2.38, 28.84], [1.97, 1.13, 26.69], [-0.86, 6.06, 26.72], [0.5, 3.68, 26.7], [1.95, 3.63, 24.57], [0.51, 1.12, 24.54], [3.46, 1.15, 24.58], [-0.35, 2.28, 22.4], [-3.23, 7.28, 22.46], [3.01, 2.48, 22.48]], "relaxed_positions_A": [[0.0, 0.01, 7.19], [2.17, 1.25, 8.69], [0.0, 2.5, 11.01], [2.16, 3.75, 12.5], [2.16, 1.25, 14.76], [-0.03, 2.5, 16.21], [4.36, 7.42, 18.31], [1.82, 1.29, 20.51], [-2.16, 3.75, 7.19], [0.0, 5.0, 8.69], [-2.16, 6.25, 11.01], [0.0, 7.5, 12.5], [0.0, 5.0, 14.76], [-2.16, 6.28, 16.25], [-2.19, 3.85, 18.31], [-0.11, 4.62, 20.57], [4.33, 0.01, 7.19], [6.5, 1.25, 8.69], [4.33, 2.5, 11.01], [6.49, 3.75, 12.5], [6.49, 1.25, 14.76], [4.32, 2.58, 16.42], [4.49, 0.07, 19.62], [6.89, 1.51, 19.97], [2.17, 3.75, 7.19], [4.33, 5.0, 8.69], [2.17, 6.25, 11.01], [4.33, 7.5, 12.5], [4.33, 5.0, 14.76], [2.18, 6.21, 16.41], [2.16, 3.73, 18.29], [4.22, 4.95, 19.78], [6.3, 3.59, 33.06], [7.84, 1.14, 33.19], [4.75, 6.05, 33.2], [-2.37, 6.09, 31.06], [4.82, 3.53, 31.03], [-0.88, 3.65, 31.03], [4.13, 4.84, 28.91], [5.52, 2.34, 28.91], [-1.59, 4.85, 28.91], [6.31, 3.58, 26.74], [7.8, 1.02, 26.75], [4.81, 6.17, 26.77], [-2.34, 6.12, 24.62], [4.79, 3.5, 24.66], [-0.86, 3.68, 24.56], [4.16, 4.86, 22.58], [5.51, 2.42, 22.51], [-1.9, 4.67, 22.47], [1.97, 6.09, 33.06], [3.51, 3.64, 33.19], [4.75, 1.05, 33.2], [6.29, 1.09, 31.06], [0.49, 6.03, 31.03], [3.45, 6.15, 31.03], [-0.2, 7.34, 28.91], [1.19, 4.83, 28.91], [2.74, 7.35, 28.91], [1.96, 6.08, 26.75], [3.45, 3.51, 26.77], [4.78, 1.16, 26.76], [6.28, 1.09, 24.64], [0.46, 6.0, 24.59], [3.48, 6.2, 24.65], [-0.18, 7.34, 22.51], [1.56, 5.12, 22.48], [2.71, 7.28, 22.5], [1.97, 1.09, 33.06], [-0.82, 6.14, 33.19], [0.42, 3.55, 33.2], [1.96, 3.59, 31.06], [0.49, 1.03, 31.03], [3.45, 1.15, 31.03], [-0.2, 2.34, 28.91], [-3.14, 7.33, 28.91], [2.74, 2.35, 28.91], [1.95, 1.1, 26.73], [-0.86, 6.01, 26.77], [0.46, 3.65, 26.76], [1.97, 3.59, 24.61], [0.47, 1.06, 24.55], [3.46, 1.13, 24.6], [-0.44, 2.23, 22.45], [-3.31, 7.24, 22.46], [3.02, 2.44, 22.48]], "largest_force_eV_per_A": 0.049}, "notes_on_the_results": {"warnings": ["Sb has few states at its Fermi level, which its faces, strain or doping can therefore move, and it's calculated without spin–orbit coupling."]}, "run_times": ["structure search with the learned potential PET-MAD and D3 (86 atoms): 139 s on 16 vCPUs (AMD EPYC).", "r²SCAN+rVV10 relaxation of a slab in our DFT code, 3 runs (32 to 86 atoms): 29 to 120 s each on 16 vCPUs (AMD EPYC).", "r²SCAN+rVV10 single point of a slab in our DFT code (86 atoms): 131 s on 60 vCPUs (AMD EPYC).", "r²SCAN+rVV10 single point of a slab in our DFT code, 2 runs (32 to 54 atoms): 116 to 123 s each on 16 vCPUs (AMD EPYC)."]}